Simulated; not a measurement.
{"series": "The resistivity of foreign atoms between the sites of Al3Hf", "what_changes": "the foreign element", "about": "These values are gathered from the members' own records, and the series may have further members that aren't given here. A pair of members is compared in the methods that have both. The methods disagree on it if two put it in opposite orders, each by more than any stated margin, and it's otherwise too close to tell if one is within that margin. Signs are counted likewise. A percentage is null where the mean size is within the margin. Agreement between methods doesn't show that they're right.", "quantities": [{"quantity": "the added resistivity in the dilute limit, in µΩ·cm per at.%, as a mean over directions", "methods_and_checks": ["The cold residual resistivity of a lone relaxed defect, by plane-wave PAW DFT, with no spin–orbit coupling. This method passed its lab check on elemental metals. The main method differed from the measured residual resistivities of 67 solutes and vacancies, in 12 elemental metals, by 30% on average, where our limit for passing is 35%. The 6 vacancies were off by a factor of 1.6 on average (5 too high), and the 12 solutes in cobalt by a factor of 1.6 on average (11 too low). The worst was a magnetic solute, too low by a factor of 4.9 in r²SCAN, but within a quarter in three other functionals. The main method differed from 6 less certain values, among them Ru's only two, by a factor of 2.3 on average. We found no measurement for Rh, Ir or a compound."], "members": [{"member": "C", "r²SCAN": 5.23, "PBEsol": 5.39, "RPBE": 5.26, "LAK": 5.26}, {"member": "N", "r²SCAN": 10.1, "PBEsol": 10.0, "RPBE": 10.1, "LAK": 10.4}, {"member": "O", "note": "Another form lies within 0.04 eV, and may be the real one.", "r²SCAN": 21.6, "PBEsol": 21.9, "RPBE": 21.5, "LAK": 20.7}, {"member": "Cl as an extra atom that has pushed Al off its site", "note": "A host atom has moved 3.04 Å from its site, so the method is less reliable for it. Its r²SCAN energy of formation is about 0.4 eV lower than in the small cell, and so may not have converged. In r²SCAN the pair of the guest and the pushed atom is hardly bound, if at all, as its energy is +0.03 eV against two separate defects, Cl on the Al site 2b and an extra Al atom.", "r²SCAN": 30.7, "PBEsol": 31.4, "RPBE": 31.1, "LAK": 29.9}], "agreement": {"margin": 0.1, "all methods": {"on_each_member's_sign": {"agree": 4, "disagree": 0}, "on_each_pair's_order": {"agree": 6, "disagree": 0}}, "PBEsol against r²SCAN": {"on_each_member's_sign": {"agree": 4, "disagree": 0}, "on_each_pair's_order": {"agree": 6, "disagree": 0}, "mean_difference": 0.265, "mean_absolute_difference_as_percent_of_the_mean_size": 1.9, "mean_absolute_difference_in_changes_between_members_as_percent_of_their_mean_size": 2.9}, "RPBE against r²SCAN": {"on_each_member's_sign": {"agree": 4, "disagree": 0}, "on_each_pair's_order": {"agree": 6, "disagree": 0}, "mean_difference": 0.0825, "mean_absolute_difference_as_percent_of_the_mean_size": 0.8, "mean_absolute_difference_in_changes_between_members_as_percent_of_their_mean_size": 1.7}, "LAK against r²SCAN": {"on_each_member's_sign": {"agree": 4, "disagree": 0}, "on_each_pair's_order": {"agree": 6, "disagree": 0}, "mean_difference": -0.343, "mean_absolute_difference_as_percent_of_the_mean_size": 3.0, "mean_absolute_difference_in_changes_between_members_as_percent_of_their_mean_size": 5.0}}}]}